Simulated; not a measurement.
{"formula": "Sr2Ca3Si7", "space_group": "P-62m", "property": "relaxed structure and formation energy", "method": {"name": "r²SCAN", "program": "dft", "known_error": "On alloys and other crystals with few anions or none in our tests, it missed measured formation enthalpies by 0.05 eV per atom and volumes by 1.5% on average. Its competing phases and elements may have used one too. Put on one zero, their energies agreed within 0.13 meV per atom in nine of ten, but about one magnetic run in fifty ended in another state."}, "notes": ["A learned potential took the relaxation's first steps, and DFT finished it. No distortion of lower symmetry was looked for, except any that an order of spins or orbitals brings, so the crystal may be unstable against one.", "The hull is built from a list of measured and predicted phases of these elements, in the same method. Most of those were relaxed by a learned potential and then loosely by DFT, which in a few left the potential's cell as it was.", "The states at the Fermi level are averaged over about 0.1 eV.", "A label such as Si1 counts that element's sites, in the structure's order.", "The formation energy is relative to fcc Sr (ferromagnetic in r²SCAN, unlike the real metal; the moments lower that metal by about 8 meV per Sr atom), fcc Ca and diamond Si.", "Our list of phases has no other structure of this formula, so none was compared."], "structure": {"cell": {"a": 8.99, "c": 4.016}, "sites": [["Sr", "2c", "1/3", "2/3", 0], ["Ca", "3g", 0.2525, 0, 0.5], ["Si", "1a", 0, 0, 0], ["Si", "3f", 0.7353, 0, 0], ["Si", "3g", 0.5876, 0, 0.5]], "relaxed_in": "r²SCAN", "before_relaxation": {"source": "a guess, made by putting other elements into another crystal's structure, and relaxing or resizing it with learned potentials", "space_group": "P-62m", "cell": {"a": 8.948, "c": 4.025}, "sites": [["Sr", "2c", "1/3", "2/3", 0], ["Ca", "3g", 0.253, 0, 0.5], ["Si", "1a", 0, 0, 0], ["Si", "3f", 0.7343, 0, 0], ["Si", "3g", 0.5881, 0, 0.5]]}}, "values": {"formation_energy_eV_per_atom": -0.523, "energy_above_hull_meV_per_atom": 0, "cohesive_energy_eV_per_atom": 4.07, "band_gap_eV": 0.0, "states_at_fermi_level_per_eV_per_atom": 0.24, "unenhanced_sommerfeld_coefficient_mJ_per_K2_per_mol_of_atoms": 0.56, "density_g_per_cm3": 2.91, "volume_Å3_per_atom": 23.43, "magnetic_order": "none", "dimensions_of_bonding": 3, "is_polar": false, "nearest_neighbours_Å": {"Si–Si": 2.38, "Ca–Si": 3.01, "Sr–Si": 3.35}, "neighbours": {"Sr": "9 Si (3 at 3.35 and 6 at 3.37 Å), 6 Ca at 3.96 Å and 2 Sr at 4.02 Å", "Ca": "9 Si at 3.01 to 3.24 Å, 4 Ca (2 at 3.93 and 2 at 4.02 Å) and 4 Sr at 3.96 Å", "Si1": "3 Si at 2.38 Å and 6 Ca at 3.03 Å", "Si2": "3 Si (1 at 2.38 and 2 at 2.41 Å), 4 Ca at 3.07 Å and 2 Sr at 3.35 Å", "Si3": "2 Si at 2.41 Å (113° apart), 3 Ca (1 at 3.01 and 2 at 3.24 Å) and 4 Sr at 3.37 Å"}, "lowest_mixture_of_other_formulas": [{"formula": "CaSi", "space_group": "Cmcm", "share_of_atoms": 0.5, "formation_energy_eV_per_atom": -0.609, "structure_is_from": "the Materials Project"}, {"formula": "SrSi2", "space_group": "P4_132", "share_of_atoms": 0.5, "formation_energy_eV_per_atom": -0.424, "structure_is_from": "the Materials Project"}], "energy_above_that_mixture_meV_per_atom": -6}, "notes_on_the_results": {"notes": ["The relaxed crystal is itself among the listed phases, one built by analogy with a form of Ba₂Ca₃Si₇.", "No moments survive from a start with parallel spins.", "Its electrons could fill whole bands, but these overlap the next by at least 1.07 eV."]}, "run_times": {"relaxation_and_ground_state": ["The learned potential PET-MAD, first guess at the structure, which DFT may not use (12 atoms): 13 s on 4 vCPUs (Intel Xeon).", "r²SCAN single point, 4 runs (12 atoms): from 12 s (144 k-points, light settings) to 39 s (432 k-points) on 4 vCPUs, summing to 94 s.", "r²SCAN relaxation (12 atoms, 225 k-points, 5 steps): 10 s on 16 vCPUs (AMD EPYC).", "r²SCAN single point with band energies (12 atoms, 250 k-points, bands at 98 k-points): 15 s on 16 vCPUs (AMD EPYC).", "Together these used 14 vCPU-minutes."]}}